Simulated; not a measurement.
{"formula": "La4SnTe2Se", "space_group": "P2/m", "property": "orbital make-up of the electronic states", "method": {"name": "r²SCAN+rVV10, with Löwdin's projections of the states", "program": "our DFT code", "known_error": "In our tests on 61 crystals, our DFT code and VASP agreed within 0.05 eV on a centre and 1 point on a share nine times in ten, but another choice of orbitals often changes a share by 10 to 60% of itself, and typically moves a centre by 0.1 eV, or by 0.3 for an early metal's d and 0.7 for a metal's p."}, "notes": ["Our DFT code projects the states on free atoms' orbitals, made orthogonal by Löwdin's method, and our own script averages over energy, so counts and shares are approximate.", "A shell's centre is the mean energy of the middle 80% of its filled states, over all its element's atoms, and its marks are the means around their 10% and 90% points. Its count includes its share of the bonds, so a formally empty shell has one too.", "Energies are from the Fermi level, and states are counted down to −12 eV, or −17 for La 5d, Sn 5s, Sn 5p, Te 5s, Te 5p and Se 4p. A shell may have gaps between its marks, so its centre is a mean and needn't be a level. Weight in a distant band can pull a mark far out, and the centre too.", "Densities of states are of both spins, and are converged to about 5%, except beside narrow peaks and in dips. Those at the Fermi level are averaged over about 0.1 eV, so beside a steep edge they take in its tail.", "The rest of the states lies in shells that aren't named, such as most elements' outer s, or in no orbital, as between the atoms. Most metals' empty p shells aren't projected on, so their neighbours' counts and shares take in part of that weight.", "The d shell of La is wide enough to take in part of the neighbours' states, so its weight in the filled states and at the Fermi level can be too high.", "The f shell of La is empty in the free atom, so its count is mixed in from other states, and its weight in the filled states and at the Fermi level depends much on the projection.", "These states are calculated without spin–orbit coupling, which would split Se 4p, Sn 5p and Te 5p."], "structure": {"cell": {"a": 7.784, "b": 4.53, "c": 7.92, "beta": 109.4}, "sites": [["La", "2m", 0.2592, 0, 0.7679], ["La", "2n", 0.2494, 0.5, 0.2369], ["Sn", "1a", 0, 0, 0], ["Te", "1f", 0, 0.5, 0.5], ["Te", "1g", 0.5, 0, 0.5], ["Se", "1e", 0.5, 0.5, 0]], "relaxed_in": "r²SCAN+rVV10", "starting_structure": "a calculated one from the Alexandria database"}, "values": {"filled_shells": {"La 5d": {"electrons_per_atom": 2.1, "centre_eV": -2.76, "lower_mark_eV": null, "upper_mark_eV": -0.4}, "La 4f": {"electrons_per_atom": 0.2, "centre_eV": -1.98, "lower_mark_eV": -4.3, "upper_mark_eV": -0.2}, "Sn 5s": {"electrons_per_atom": 1.3, "centre_eV": -7.0, "lower_mark_eV": -7.2, "upper_mark_eV": -6.1}, "Sn 5p": {"electrons_per_atom": 3.0, "centre_eV": -1.49, "lower_mark_eV": -2.3, "upper_mark_eV": -1.0}, "Te 5s": {"electrons_per_atom": 1.6, "centre_eV": -12.01, "lower_mark_eV": -12.1, "upper_mark_eV": -11.9}, "Te 5p": {"electrons_per_atom": 4.4, "centre_eV": -3.74, "lower_mark_eV": -4.6, "upper_mark_eV": -3.0}, "Se 4p": {"electrons_per_atom": 4.5, "centre_eV": -4.26, "lower_mark_eV": -4.8, "upper_mark_eV": -3.5}}, "states_at_the_fermi_level_per_eV_per_atom": 0.45, "mean_states_per_eV_per_atom_in_ranges_from_the_fermi_level": {"−1.5 to 0 eV": 0.43, "−0.3 to 0 eV": 0.42, "0 to 0.3 eV": 0.47, "0 to 1.5 eV": 1.55}, "shares_at_the_fermi_level_percent": {"La 5d": 72, "La 4f": 13, "Sn 5p": 4, "Te 5p": 4, "Se 4p": 1, "the rest": 5}, "states_at_the_fermi_level_per_eV_per_atom_of_its_element": {"La 5d": 0.65, "La 4f": 0.12, "Sn 5s": 0.003, "Sn 5p": 0.15, "Te 5s": 0.003, "Te 5p": 0.07, "Se 4p": 0.039}}, "ground_state": {"method": "r²SCAN+rVV10", "program": "our DFT code", "energy_above_hull_meV_per_atom": 18, "magnetic_order": "none"}, "notes_on_the_results": {"notes": ["Part of La 5d lies far down, among the s bands, which pull its lower mark down to −7.5 eV, so that isn't given as a value.", "Within 1.5 eV of the Fermi level the density of states, per eV and atom and averaged over about 0.1 eV, is highest (8.45) at the upper end of that range. Within 1.5 eV of the Fermi level it is lowest (0.13) at −0.80 eV."]}, "run_times": {"this_property": ["Our DFT code, r²SCAN+rVV10 single point with density of states (8 atoms, 200 k-points, 1,215-point k-mesh for the density of states): 39 s on 16 vCPUs (AMD EPYC)."]}}